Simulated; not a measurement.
{"formula": "NbRu2Ir", "space_group": "P4/mmm", "property": "electric field gradients and quadrupole couplings", "method": {"name": "r²SCAN", "program": "dft", "known_error": "These runs use's own PAW data, which differ from the ground state's."}, "notes": ["The gradients are for atoms at rest. Vzz is the tensor's principal value of largest size. A coupling is the size of eQVzz/h, for the isotope's tabulated quadrupole moment Q (Stone, IAEA, INDC(NDS)-0833, 2021).", "Spin–orbit coupling is left out, which can move the gradients at and beside Ir. In our tests it moved some heavy elements' by next to nothing, and Bi's in Bi₂Se₃ by over half."], "caution": "Some of these results are doubtful; see the notes after them.", "values": {"sites": {"Nb": {"Vzz_1e21_V_per_m2": 1.01, "asymmetry": 0.0, "isotope": "93Nb", "quadrupole_coupling_size_MHz": 7.81, "highest_NQR_line_MHz": 1.3}, "Ru": {"Vzz_1e21_V_per_m2": 1.12, "asymmetry": 0.93, "isotope": "101Ru", "quadrupole_coupling_size_MHz": 12.5, "highest_NQR_line_MHz": 3.33}, "Ir": {"Vzz_1e21_V_per_m2": -4.01, "asymmetry": 0.0, "Vzz_axis": "along c", "isotope": "191Ir", "quadrupole_coupling_size_MHz": 79.1, "highest_NQR_line_MHz": 39.6}}}, "structure": {"cell": {"a": 3.881, "c": 3.878}, "sites": [["Nb", "1a", 0, 0, 0], ["Ru", "2e", 0, 0.5, 0.5], ["Ir", "1c", 0.5, 0.5, 0]], "relaxed_in": "r²SCAN", "starting_structure": "a calculated one from the Open Quantum Materials Database"}, "ground_state": {"method": "r²SCAN", "program": "dft", "energy_above_hull_meV_per_atom": 7, "magnetic_order": "none"}, "notes_on_the_results": {"notes": ["By Löwdin's projections in the DFT code, Ir's d orbitals hold 7.85 electrons, and dxy + dx²−y² − (dxz + dyz)/2 − dz² is +0.04, with z along the axis of Vzz. These counts move charge from anions to cations, so they compare only between sites with like neighbours, and to about 0.03 electron. A positive imbalance makes Vzz more positive, but uneven p orbitals, which aren't counted, often outweigh it.", "The gradient at Ir is less sure than the known error says.", "At Nb and Ru, a coarser mesh of k-points may change the gradient by up to a quarter, or by 0.04 × 10²¹ V/m² where it is small.", "Where the asymmetry is near 1, Vzz's sign and axis say little."]}, "run_times": {"this_property": ["r²SCAN single point with electric field gradients (4 atoms, 17,100 k-points): 2.8 min on 4 vCPUs (Intel Xeon).", "r²SCAN single point with electric field gradients on a coarser k-mesh as a check (4 atoms, 6,750 k-points): 30 s on 4 vCPUs (Intel Xeon).", "r²SCAN single point (4 atoms, 3,456 k-points): 21 s on 4 vCPUs (AMD EPYC).", "Together these used 15 vCPU-minutes."]}}